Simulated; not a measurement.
{"formula": "ScAm(BO3)2", "space_group": "R-3", "property": "band gap", "method": {"name": "HSE06, without phonons or spin–orbit coupling", "program": "our DFT code", "known_error": "We have no test on such magnets, and in our tests on four magnetic dioxides of actinides HSE06 missed the measured gap by 0.3 eV on average."}, "notes": ["The least direct gap is taken within one spin.", "With americium this gap may depend on the code: in our one test, of its diiodide, VASP's was 0.4 eV narrower than our DFT code's.", "Spin–orbit coupling, which is left out, splits a partly filled f shell, and may change this gap markedly.", "Coordinates of k are in the reciprocal axes of the conventional cell.", "The remaining notes are on the crystal's structure and ground state.", "Nearly all the compounds of Am from which the hull is built are copies of like elements' compounds, so a missing competing phase is likelier than usual.", "A partly filled 5f shell has several states in r²SCAN, and a calculation can end in one that is up to 0.1 eV per atom above the lowest, with another gap and another ranking of the magnetic orders. In our tests against measurement, r²SCAN bound trivalent americium too weakly, by about 0.8 eV for each Am atom, and tetravalent by 0.4. So it can make americium divalent where it really isn't.", "The ground state's moments on americium are the spins alone, without the orbital moments that spin–orbit coupling brings. In trivalent americium, the usual kind, the orbital moment cancels the spin, so americium may really have no moment.", "r²SCAN puts the filled 5f levels of americium too high and the empty ones too low, so the real gap may be much wider than r²SCAN's, as it was by 1.5 to 2 eV in our tests of three dioxides.", "r²SCAN can choose the wrong magnetic order, or give one to a crystal that really has none."], "caution": "The crystal's structure or ground state is in some doubt; see the notes after the results.", "structure": {"cell": {"a": 4.93, "c": 16.355}, "sites": [["Sc", "3a", 0, 0, 0], ["Am", "3b", 0, 0, 0.5], ["B", "6c", 0, 0, 0.2576], ["O", "18f", 0.0322, 0.2938, 0.7441]], "relaxed_in": "r²SCAN", "starting_structure": "a guess, made by putting other elements into another crystal's structure, with its cell estimated from like compounds, by learned potentials and a fit to DFT's volumes"}, "values": {"band_gap_eV": 3.14, "gap_type": "indirect", "valence_top_at": "zone-boundary point k = (0, 0.5, 1)", "conduction_bottom_at": "zone-boundary point k = (0.5, 0, 0.5)", "least_direct_gap_eV": 3.23, "least_direct_gap_at": "zone-boundary point k = (0.5, 0, 0.5)", "band_gap_with_spin_orbit_eV": null}, "ground_state": {"method": "r²SCAN", "program": "our DFT code", "energy_above_hull_meV_per_atom": 23, "band_gap_eV": 0.53, "band_gap_with_spin_orbit_eV": 0.42, "magnetic_order": "ferromagnetic", "kind_of_order_is_decided_in_this_method": false}, "notes_on_the_results": {"notes": ["Both edges belong to the majority spin.", "HSE06 with spin–orbit coupling isn't set up here for magnets. The change that the coupling makes in r²SCAN would leave a gap of 3.03 eV, but what it does to this partly filled shell there needn't hold in HSE06.", "The remaining notes are on the crystal's structure and ground state.", "The magnetic order is undecided, since the lowest states are too close to rank with confidence.", "A distortion to a lower symmetry strains the crystal by up to 1.3% and shifts atoms by up to 0.02 Å, which is averaged out in the structure that is given."]}, "run_times": {"this_property": ["Our DFT code, HSE06 single point with band energies, 2 runs (10 atoms, 80 k-points, bands at 6 k-points, spin-polarised): 2.8 to 3.2 min each on 16 vCPUs (Intel Xeon).", "Our DFT code, PBEsol+U single point, 2 runs (10 atoms, 3×3×3 k-mesh, spin-polarised): 10 to 17 s each on 4 vCPUs (Intel Xeon).", "Our DFT code, PBEsol+U search for the lowest filling of the orbitals (10 atoms, 3×3×3 k-mesh, spin-polarised, light settings): 43 s on 4 vCPUs (Intel Xeon).", "Together these used 1.7 vCPU-hours."]}}